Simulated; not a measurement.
{"formula": "Sr8NiPd2", "space_group": "C2/m", "property": "magnetic moments under pressure", "method": {"name": "r²SCAN+rVV10, from cells of slightly less and more volume with the shape and atoms relaxed, at 0 K", "program": "dft", "known_error": "In our tests of r²SCAN on three strongly magnetic metals, the net moment's fall with pressure was within 12% of the measured one in two of them, but three times too small in YFe₂, and in 29 crystals whose d ln m/d ln V was 1 or more, another meta-GGA found no magnetic order in half, and typically differed by a factor of two in the rest."}, "notes": ["Its molecules, chains or layers are only weakly bound to one another, so the modulus, and any slope per GPa, is rough."], "caution": "Some of these results are doubtful; see the notes after them.", "values": {"log_moment_slope_with_log_volume": null, "hydrostatic_bulk_modulus_GPa": 15.8}, "structure": {"cell": {"a": 14.24, "b": 7.874, "c": 8.054, "beta": 89.67}, "sites": [["Sr", "4i", 0.1982, 0, 0.1159], ["Sr", "4i", 0.2881, 0, 0.6031], ["Sr", "8j", 0.0374, 0.2411, 0.7428], ["Ni", "2a", 0, 0, 0], ["Pd", "4i", 0.0959, 0, 0.4513]], "relaxed_in": "r²SCAN+rVV10", "starting_structure": "a calculated one from the Alexandria database"}, "ground_state": {"method": "r²SCAN+rVV10", "program": "dft", "energy_above_hull_meV_per_atom": 105, "magnetic_order": "ferromagnetic", "kind_of_order_is_decided_in_this_method": false}, "notes_on_the_results": {"notes": ["With 2% less and more volume (steps of 0.02 in ln V), and the shape and atoms relaxed, in the same magnetic order, the pressure changes by +0.33 and −0.30 GPa, which is a bulk modulus of 15.8 GPa. Each 1% of volume changes a by 0.32%, b by 0.45% and c by 0.23%, and the angles too.", "The integral of the spin density's size, which is 0.15 μB per atom, changes by −0.84% when squeezed and by −0.07% when stretched. Those make no single slope, as where the spin state changes. The squeezed side alone gives a d ln m/d ln V of 0.42 and the stretched side −0.03, and neither counts as a result.", "Its elastic constants didn't settle whether the structure is mechanically stable, and these results are for it with its symmetry kept.", "The remaining notes are on the crystal's structure and ground state.", "The magnetic order is undecided, since no order with opposed spins was tried. DFT often gives a metal weak moments that the real one lacks, so this one's may not be real."]}, "run_times": {"this_property": ["r²SCAN+rVV10 relaxation in a fixed cell, 7 runs (11 atoms, 200 k-points, spin-polarised): from 2.1 min (2 steps) to 4.9 min (3 steps) on 16 vCPUs (Intel Xeon), summing to 26 min."]}}